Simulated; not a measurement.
{"material": "amorphous As₁₄Ge₁₁Se₄₈Te₂₇", "nominal_atomic_percent": {"As": 14.0, "Ge": 11.0, "Se": 48.0, "Te": 27.0}, "how_its_cells_were_made": "A learned potential (a NEP) cooled 6 melts of about 100 atoms (starting temperature 1200 K) at 0.7 K/ps, under 0.3 GPa, and another, PET-MAD, annealed them. VASP, in r²SCAN+rVV10 without spin, then relaxed each glass's atoms and volume at 0 K. The melts were cooled under a load, which was chosen to bring six trial glasses near their measured densities. So fast a quench leaves more disorder than a real glass has, and the composition may really crystallise or unmix.", "cell": "Number 4 of 6. One cell's values scatter about the glass's.", "atoms_in_the_cell": {"As": 14, "Ge": 11, "Se": 48, "Te": 27}, "structure": {"method": "A learned potential's quench, last relaxed in r²SCAN+rVV10 by our DFT code.", "cubic_cell_side_angstrom": 14.725, "positions_angstrom": {"As": [[5.27, 8.05, 5.27], [14.7, 12.81, 12.87], [9.66, 2.41, 5.05], [12.27, 5.81, 2.88], [11.44, 13.86, 6.24], [6.43, 11.54, 6.51], [13.04, 10.22, 13.57], [13.0, 9.22, 5.2], [10.57, 3.46, 8.35], [2.46, 3.79, 4.68], [14.08, 6.68, 12.56], [6.08, 3.08, 10.08], [4.4, 5.21, 12.13], [7.93, 8.91, 7.62]], "Ge": [[8.84, 14.37, 2.59], [7.55, 13.74, 12.23], [5.58, 7.12, 1.8], [13.17, 1.03, 8.35], [11.79, 4.4, 11.41], [8.89, 1.36, 14.61], [13.63, 0.9, 11.83], [10.86, 11.69, 3.95], [4.67, 14.5, 10.15], [9.79, 4.19, 1.87], [3.76, 3.88, 1.77]], "Se": [[3.23, 2.26, 0.06], [12.33, 2.56, 12.88], [1.83, 8.25, 5.45], [7.06, 0.38, 1.12], [8.91, 3.73, 14.46], [8.4, 7.97, 9.79], [14.4, 11.06, 5.72], [13.26, 4.87, 9.69], [3.62, 8.46, 2.29], [2.08, 5.27, 2.68], [10.12, 6.53, 2.04], [7.97, 12.34, 14.08], [8.57, 0.21, 4.88], [6.41, 7.1, 7.2], [0.82, 5.09, 13.7], [0.62, 0.36, 13.39], [5.37, 5.1, 0.55], [11.5, 5.43, 5.13], [12.22, 13.62, 3.92], [5.25, 5.33, 9.85], [6.75, 9.92, 4.7], [9.85, 8.32, 6.31], [4.46, 2.8, 3.74], [10.62, 11.56, 6.32], [11.97, 9.77, 3.05], [2.86, 12.96, 10.24], [3.68, 5.04, 6.36], [9.6, 4.31, 10.39], [12.04, 3.51, 2.15], [7.88, 12.52, 10.26], [10.96, 1.21, 9.18], [3.93, 1.98, 9.57], [9.02, 0.88, 12.3], [13.78, 12.04, 0.24], [0.13, 1.53, 9.9], [14.65, 7.68, 4.22], [5.31, 14.49, 12.43], [6.53, 13.94, 8.74], [8.19, 3.39, 3.42], [5.86, 3.31, 12.46], [10.64, 0.54, 1.31], [5.12, 13.02, 5.08], [12.68, 13.46, 11.64], [11.84, 6.0, 13.17], [8.5, 3.05, 7.09], [6.49, 6.49, 3.9], [13.34, 13.47, 7.71], [8.86, 11.98, 2.69]], "Te": [[2.4, 1.04, 6.66], [1.8, 4.86, 8.08], [13.69, 2.04, 6.01], [2.06, 3.93, 11.8], [9.1, 10.49, 12.67], [1.39, 9.81, 11.31], [7.25, 8.57, 0.43], [14.68, 7.59, 8.43], [4.73, 10.72, 1.97], [1.32, 14.01, 4.81], [0.78, 0.31, 2.35], [3.59, 11.35, 14.23], [2.61, 12.04, 7.88], [1.94, 10.65, 4.58], [10.76, 9.5, 14.58], [10.84, 8.84, 10.02], [2.22, 7.47, 9.97], [3.67, 8.79, 13.23], [4.56, 10.16, 7.89], [3.3, 0.05, 1.29], [5.78, 8.77, 11.4], [11.38, 7.03, 7.99], [14.43, 8.27, 14.63], [13.86, 4.78, 6.05], [13.91, 10.03, 9.59], [7.28, 6.99, 12.93], [5.14, 0.49, 6.34]]}}, "density": {"method": "The volume that VASP's r²SCAN+rVV10 gave after the learned potential's quench.", "known_error": "It was about 4% under the measured density in 32 chalcogenide glasses and films.", "g_per_cm3": 4.72}, "thermal_conductivity": {"method": "Calculated by the harmonic theory of Allen and Feldman, in r²SCAN+rVV10 without spin, by our plane-wave PAW DFT code. That relaxed the cell's atoms again at its volume, to 0.003 eV/Å, and found its force constants by perturbation theory, at 300 eV and Γ. They were interpolated to 4×4×4 wavevectors. The long-ranged forces of the Born charges are left out in this cell, where the filled and empty levels at that k-point, which may be a defect's, lie within 0.5 eV, and the levels there are smeared by 0.05 eV. A mode's diffusivity sums its couplings to the others by the heat flux, and we gave that sum's delta function a Gaussian's standard deviation of 0.33 meV, which is four spacings of the lower half of the modes. The modes have Bose–Einstein statistics, and the structure is frozen at every temperature. Anharmonicity, the long free paths of sound waves, any electrons' heat and a film's interfaces are left out.", "known_error": "It usually reads low, and it failed its check on changes. For about 35 chalcogenide glasses and films at room temperature, it gave a median of about 0.75 of the measured value, and 0.6 to 1.15 for eight in ten. Most bulk selenides read about 0.7, as did Ge₂Sb₂Te₅, the best-measured film, while one laboratory's films and two Te-rich glasses mostly read high. It followed the changes among bulk Ge–Ga–Se glasses, but among like tellurides it did worse than assuming none. Other temperatures are unchecked, and many such glasses soften or crystallise below 600 K.", "at_300_k_w_per_m_k": 0.121, "along_x_y_and_z_at_300_k_w_per_m_k": [0.0988, 0.137, 0.127], "by_temperature_w_per_m_k": {"100 K": 0.113, "150 K": 0.118, "200 K": 0.119, "250 K": 0.12, "300 K": 0.121, "400 K": 0.121, "500 K": 0.122, "600 K": 0.122}}, "run_times": ["r²SCAN+rVV10 relaxation, perturbation theory and Allen–Feldman sums in our DFT code (100 atoms): 1,057 s on 16 vCPUs (AMD EPYC)."]}